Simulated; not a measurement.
{"formula": "AgCd2TeO6", "space_group": "P1", "property": "refractive index and optical absorption", "method": {"name": "r²SCAN by independent particles, moved to HSE06's gap, without excitons, local fields, phonons or spin–orbit coupling", "program": "dft", "known_error": "We have no test on magnets, and in our tests on 54 other crystals with direct gaps over 1.2 eV, it missed the refractive index measured below the gap by 3% on average."}, "notes": ["The onsets share the error of HSE06's gap. We have no test on such magnets, and in our tests on 44 magnetic insulators of 3d metals HSE06 missed the measured gap by 0.7 eV on average.", "The remaining notes are on the crystal's structure and ground state.", "r²SCAN can choose the wrong magnetic order, or give one to a crystal that really has none."], "caution": "Some of these results are doubtful; see the notes after them.", "structure": {"cell": {"a": 5.366, "b": 5.542, "c": 5.72, "alpha": 116.54, "beta": 117.32, "gamma": 90.05}, "sites": [["Ag", "1a", 0, 0, 0], ["Cd", "1a", 0.2731, 0.8158, 0.5265], ["Cd", "1a", 0.7669, 0.3439, 0.543], ["Te", "1a", 0.4911, 0.4769, 0.9799], ["O", "1a", 0.1671, 0.2451, 0.5713], ["O", "1a", 0.248, 0.7046, 0.0883], ["O", "1a", 0.3863, 0.2288, 0.0961], ["O", "1a", 0.6066, 0.6946, 0.8382], ["O", "1a", 0.6936, 0.2069, 0.8232], ["O", "1a", 0.8189, 0.6689, 0.3835]], "relaxed_in": "r²SCAN", "starting_structure": "a calculated one from the Alexandria database"}, "values": {"refractive_index_at_long_wavelengths": 2.31, "electronic_permittivity": 5.38, "refractive_index_at_589_nm": 1.86, "refractive_index_at_589_nm_by_polarisation": {"at 13° from b": 1.6, "at 23° from a": 1.94, "at 31° from c": 2.04}, "birefringence_at_long_wavelengths": 0.409, "birefringence_at_589_nm": 0.442, "abbe_number": null, "onset_of_direct_absorption_at_1_per_μm_eV": 1.97, "onset_above_band_gap_eV": 0.07, "onset_of_direct_absorption_at_10_per_μm_eV": 1.99, "direct_absorption_at_589_nm_per_μm": 29, "efficiency_of_an_ideal_solar_cell_0.5_μm_thick_by_direct_absorption_percent": 19.4}, "ground_state": {"method": "r²SCAN", "program": "dft", "energy_above_hull_meV_per_atom": 49, "magnetic_order": "antiferromagnetic"}, "notes_on_the_results": {"notes": ["Every transition is moved up by 1.19 eV, which makes the least direct gap 1.97 eV, as in HSE06. The band gap in HSE06 is 1.90 eV, and without phonons nothing is absorbed between the two.", "The transition across r²SCAN's least direct gap is weak: its Kane energy 2|p|²/m is 0.02 eV, as a mean over polarisations. No transition at that point up to 3.0 eV higher has a mean Kane energy of 1 eV. But absorption is strong just above that gap, so the transition across the least direct gap doesn't describe the edge.", "Up to 9 eV, the mean ε₂, smoothed by 0.1 eV, has peaks of 4.1 at 2.1 eV, 3.8 at 2.7 eV and 3.7 at 3.6 eV.", "Light of 589 nm lies above the direct gap, so the index there is the real part of a complex one, which we haven't tested and which can change fast with the wavelength. The mean index doesn't rise from 656 nm to 486, where it is 2.86 and 2.65, so it has no Abbe number.", "The mean indices, the absorption, its onsets and the efficiency are from n and k averaged over the three principal polarisations, whose permittivities are the eigenvalues of the complex tensor. The electronic permittivity is the mean of those eigenvalues in the static limit, and so needn't be the mean index squared. At 589 nm the three polarisations have indices of 1.63, 1.90 and 2.04, and coefficients 4πk/λ of 57, 27 and 2.0 per μm. The principal polarisations aren't all linear here, so their indices differ from those of linear ones, which give the birefringence. Where the polarisations differ much, a real film or powder can be far from their mean, depending on its grains' size and orientation. Strong transitions at lower photon energies push at least one polarisation's ε₁ near or below zero there. Local fields and those transitions' lifetimes would move and weaken that resonance, so the values at this wavelength are only rough.", "Sunlight (AM1.5G) offers 17.0 mA/cm² above the band gap of 1.90 eV, of which a film 500 nm thick on a mirror, with no reflection at its front, absorbs 13.2 by direct transitions. With only the radiative loss of a perfect absorber with that gap, a film's efficiency would be 19.4%. That is as uncertain as the absorption near the edge.", "The shift exceeds the gap that it corrects, so the strength of the absorption near the edge is uncertain. Where that absorption is strong, the index is uncertain too, even at long wavelengths. In a magnet one shift for all transitions is crude, and those within an ion's own shell, which colour many such crystals, are missing. If p, d or f levels of Te form a band edge, spin–orbit coupling mixes them, which can brighten a weak or forbidden transition, though not one that parity forbids.", "The remaining notes are on the crystal's structure and ground state.", "Without a U, the gap in r²SCAN of a compound with moments on an open d shell can be several times too narrow."]}, "run_times": {"this_property": ["HSE06 single point with band energies (20 atoms, 32 k-points, bands at 8 k-points, spin-polarised): 2.7 min on 16 vCPUs (Intel Xeon).", "r²SCAN single point with independent-particle optics (20 atoms, 168 k-points, 84-point k-mesh for the optics, 169 bands, k·p interpolation between the k-points, spin-polarised): 2.4 min on 16 vCPUs (Intel Xeon).", "r²SCAN single point with independent-particle optics (20 atoms, 168 k-points, 1 k-point for the optics, 26 empty bands, spin-polarised): 3.3 min on 16 vCPUs (Intel Xeon).", "Together these used 2.2 vCPU-hours."]}}